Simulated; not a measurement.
{"series": "On bare rutile GeO₂(110), one Ge atom takes 1 of an anionic ligand", "what_changes": "the ligand", "about": "These values are gathered from the members' own records, and the series may have further members that aren't given here. A pair of members is compared in the methods that have both. The methods disagree on it if two put it in opposite orders, each by more than any stated margin, and it's otherwise too close to tell if one is within that margin. Signs are counted likewise. A percentage is null where the mean size is within the margin. Agreement between methods doesn't show that they're right.", "quantities": [{"quantity": "the energy to take up the last ligand from its acid, in eV", "methods_and_checks": ["A model of a step in thermal atomic layer etching. Materials and reagents are varied systematically, so this pair needn't be a known or workable etch. Each value is the energy of its equation's right side less the left, so a large positive one is a very unfavourable step. What isn't in square brackets is a gas. Each gas is the one written molecule, though some would condense or form dimers, as those of Al and Ga do strongly. Plane-wave PAW DFT, with no zero-point terms. Learned potentials proposed the structures, r²SCAN+rVV10 converged them, and any other method is a single point on those. RPBE has no dispersion term, so can put a state that dispersion binds, as it does a large adsorbed molecule, far too high. This sort missed our check against whether acetylacetone etches oxide powders continuously, a little or not at all, which tests only an order. Over 9 cases, the energy of an atom's whole removal from one flat face in r²SCAN+rVV10 put 7 of 20 like pairs (35%) in the measured order, where the mark was 75% and chance gives 50%. So these energies alone don't tell which oxides an acid etches. No other acid was tested. Split afterwards, 4 of 6 pairs of one valence were right, but only 3 of the other 14. The likely reason is that these energies lack the entropy of the gas that is used up, and so favour a metal that takes more ligands. With two or more ligands on the atom, one search alone can miss a far lower form. "], "members": [{"member": "HCOO", "note": "[surface] + HCOOH → [Ge with 1 HCOO, 1 H]. Its own record lists a doubt.", "r²SCAN+rVV10": -2.57, "HSE06-D3(BJ)": -2.42, "rev-vdW-DF2": -2.1, "RPBE": -1.04, "ωB97M-V": -2.61}, {"member": "acac", "note": "[surface] + Hacac → [Ge with 1 acac, 1 H]. acac is acetylacetonate. Its own record lists a doubt.", "r²SCAN+rVV10": -2.69, "HSE06-D3(BJ)": -2.59, "rev-vdW-DF2": -2.12, "RPBE": -0.4, "ωB97M-V": -2.87}, {"member": "hfac", "note": "[surface] + Hhfac → [Ge with 1 hfac, 1 H]. hfac is hexafluoroacetylacetonate. Its own record lists a doubt.", "r²SCAN+rVV10": -2.52, "HSE06-D3(BJ)": -2.3, "rev-vdW-DF2": -1.9, "RPBE": -0.11, "ωB97M-V": -2.64}], "agreement": {"margin": 0.03, "all methods but RPBE": {"on_each_member's_sign": {"agree": 3, "disagree": 0}, "on_each_pair's_order": {"agree": 1, "disagree": 0, "too_close_to_tell": 2}}, "all methods": {"on_each_member's_sign": {"agree": 3, "disagree": 0}, "on_each_pair's_order": {"agree": 1, "disagree": 1, "too_close_to_tell": 1}}, "HSE06-D3(BJ) against r²SCAN+rVV10": {"on_each_member's_sign": {"agree": 3, "disagree": 0}, "on_each_pair's_order": {"agree": 3, "disagree": 0}, "mean_difference": 0.157, "mean_absolute_difference_as_percent_of_the_mean_size": 6.0, "mean_absolute_difference_in_changes_between_members_as_percent_of_their_mean_size": 70.6}, "rev-vdW-DF2 against r²SCAN+rVV10": {"on_each_member's_sign": {"agree": 3, "disagree": 0}, "on_each_pair's_order": {"agree": 2, "disagree": 0, "too_close_to_tell": 1}, "mean_difference": 0.553, "mean_absolute_difference_as_percent_of_the_mean_size": 21.3, "mean_absolute_difference_in_changes_between_members_as_percent_of_their_mean_size": 88.2}, "ωB97M-V against r²SCAN+rVV10": {"on_each_member's_sign": {"agree": 3, "disagree": 0}, "on_each_pair's_order": {"agree": 2, "disagree": 0, "too_close_to_tell": 1}, "mean_difference": -0.113, "mean_absolute_difference_as_percent_of_the_mean_size": 4.4, "mean_absolute_difference_in_changes_between_members_as_percent_of_their_mean_size": 82.4}, "RPBE against r²SCAN+rVV10": {"on_each_member's_sign": {"agree": 3, "disagree": 0}, "on_each_pair's_order": {"agree": 2, "disagree": 1}, "mean_difference": 2.08, "mean_absolute_difference_as_percent_of_the_mean_size": 80.1, "mean_absolute_difference_in_changes_between_members_as_percent_of_their_mean_size": 517.6}}}]}